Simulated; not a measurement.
{"film": "Ni", "face": "Ni(111)", "precursor": "NiCp(NO)", "co_reactants": ["(CH3)3CNH2"], "abbreviations": {"CpH": "cyclopentadiene, C5H6", "Cp": "cyclopentadienyl, C5H5"}, "about": "A calculated cycle of thermal atomic layer deposition (ALD), in growth on one face of the film itself, so it says nothing of nucleation on another material. Its values are calculated, and use a measurement only where they say so. The precursor and the process may never have been tried, and volatility wasn't calculated. * marks an adsorbed species, (g) a gas and (s) a solid. Formulas show which atoms are joined, and no multiple bonds.", "caveat": "In rev-vdW-DF2's tests of this slab with Cl, CO and an adatom, a finer k-mesh than the energies' moved an energy of adsorption by up to 0.01 eV (0.8%), a wider cell (where the site was the same) by 0.007 eV (0.4%), and more held layers by 0.01 eV (0.6%), where the percentages are of those energies' mean size. r²SCAN+rVV10 makes the clean slab a stronger magnet than rev-vdW-DF2 does (0.81 μB an atom against 0.65), and can stand apart on it: counted from CH₄ and H₂, it puts a C atom 0.48 eV higher, against at most 0.13 on the pure metals without spin.", "series": ["Thermal ALD on Ni(111) with (CH3)3CNH2, in which the metal's precursor changes", "Thermal ALD on Ni(111) from NiCp(NO), in which the co-reactant changes", "Thermal ALD from NiCp(NO) and (CH3)3CNH2, in which the film or its face changes"], "conditions": "NiCp(NO) at 10 Pa for 2 s, then (CH3)3CNH2 at 100 Pa for 10 s, each followed by 5 s in vacuum.", "method": {"slab": "The slab was cut from the crystal at rev-vdW-DF2's lattice (a = 3.497 Å), and is 6.1 Å thick, with its lowest 50% of atoms held. It's a magnet in rev-vdW-DF2, with up to 0.7 μB on an atom, and the learned potentials that proposed its structures take no spin.", "dft": "Plane-wave PAW DFT in our DFT code. Each adsorbed fragment and each step was calculated alone on a slab about 11 to 14 Å wide. Learned potentials proposed poses and paths, and rev-vdW-DF2 gave the structures and the adsorbates' harmonic vibrations. r²SCAN+rVV10, optB88-vdW and RPBE are single points on those. optB88-vdW is close kin to rev-vdW-DF2, so their agreement shows little. RPBE has no dispersion, and can leave a molecule unbound on those structures, which acts as a false barrier to its landing, so its kinetics means little for bulky precursors.", "network": "The steps were listed by rule: the loss of each ligand, the scissions of small fragments, chosen transfers of H and of ligands, and the ways to volatile products. A step outside that list may be faster. A metal complex or silane that any of our cycles doses is taken only in the pose in which it lands, even where a step makes it on the face. Some have a form that is lower by 0.2 to about 2 eV, so such a step can be far too slow. A larger ligand breaks down only by the one or two routes that a rough search with the learned potential PET-MAD found easiest, and takes H in one order. That choice matters: for one Ru precursor, adding other cycles' carbon fragments cut the growth 7 to 600 times, and the precursor's own deposition thousands of times.", "rates": "Harmonic transition-state theory, on the adsorbates' own modes less a saddle's lowest, with those under 50 cm⁻¹ raised to that, and ideal gases with their full entropy. There's no tunnelling, and equivalent paths count once. Diffusion and a molecule's landing in its adsorbed state are assumed to have no barrier. An atom joins or leaves a solid, with no barrier, as a bare adatom. On a flat face a lone one usually lies well above the solid, so the last ligand may leave more easily at a real step or island. A metal atom can also do so with one of the face's O, as at a kink, and in a further run with one halogen. Either can give etching, which may or may not be real. Where DFT's layers of a compound film's own elements, or of Al or Zn, gather into islands, atoms also pass straight between those and the solids, which can speed etching as well as growth, though a step's values are a lone adatom's. Other atoms first have to leave theirs.", "simulation": "Our own mean-field rate equations, with 15 sites a nm² and nothing fitted to measurements, ran from the clean face for up to 100 cycles. Residues can go on building up for thousands, so even a growth that isn't marked as still changing may later fall, or stop. By-products never return, one with a metal, Si or B but no C or H leaves no faster than its vapour pressure in that functional allows (where it isn't also a reactant, and the calculated solids and 100 Pa of O2 can make it up; RPBE's is often many powers of ten above the others', and can give false etching), and the face keeps its structure. In a cycle, residues stay on top and block the face, and a solid that their chemical potentials favour is only noted. The precursor was also run by itself, on the steps that all its cycles on this face share, and once more with its metal's carbides, nitrides, oxides and phosphides free to grow and one atomic layer of the film within reach. Any carbon of its own can also become graphite, with no barrier, in a third such run, and in no other. In those three its own O, and its N except on a nitride, are crowded as its other fragments are. No other solid has a surface of its own, so the model can miss the growth of an oxide that ends a real window. The cycles ended sooner only where they repeated exactly, or were very slow to integrate. Any others are marked as still changing if their deposit varied by over 5% plus 0.005 atoms a nm² in the last 30, unless they swing. A swing's mean can depend on the time steps. Bare foreign adatoms that are under 1e-20 a site name no solid, unless the face also holds islands of them, or bare carbon chains.", "crowding": "A fragment's binding weakens as in DFT's layers of it, or of one with the same two or more atoms other than H, and steeply beyond the densest, which a small cell can make too sharp for a large ligand. Any other, and NH3, is raised by the layer's spreading pressure times its van der Waals footprint, and if it's volatile by at most its binding. Any attraction in DFT's layers is left out, unless single atoms gather into islands. A gas with a calculated vapour pressure counts as volatile above 1e-4 Pa, a sharp switch that can itself start or stop the growth. Only this cycle's own layers lend their curves, so another cycle on this face may crowd the same fragment differently. A molecule that may lie on top of the layer takes almost no room, so one that evaporates slowly can pile up past a layer. A metal complex's saddle is raised as its reactants are, and any other by the mean of its two sides. There are no hydrogen bonds between unlike species, so NH3 and H2O are hindered too much. In 5678 of our rev-vdW-DF2 calculations of a fragment or a saddle in a layer of another, made after this rule was chosen, the mean rise was 0.52 eV, and 0.80 eV by this rule, whose mean error was 0.50 eV (77% of the rises' mean size). 40% of those layers were of O, CO, Cl or F, and 75% on pure metals. A full layer can jam, since a step's products need their whole size in it, which can give a false lack of growth. Growth can be very sensitive to those sizes: making one residue 7% smaller cut one cycle's a hundredfold, and giving fragments that differ only in H their own sizes, in place of one, moved some onsets by over 200 K, in several functionals alike. The model also assumes that H crowds only H, that bare metal atoms crowd only each other, that a co-reactant's own O, N, halogen, Si, B, Al or Zn species crowd only each other (but for O beside a halide or oxide precursor), and that all the rest crowd each other. In DFT's layers those groups do crowd each other. The assumption stands in for a real layer's defects and for reactions on top of it, so the groups' amounts can add up to more than a real face holds. One further run has a single group. Where a layer was calculated in two cells, and its lone fragment binds more strongly in the wider one than in the narrower, that gain is left out, as is any smaller repulsion."}, "checks_against_measurements": ["This model missed our pass mark against published processes (70% of each outcome right, and temperatures within 50 K, better than guessing their median and 75% in order). So did an earlier version, whose cases guided its changes. It ran at its own doses, on flat faces, and is fitted to no case, but wasn't built blind to any. Growth counted, self-limited or not, at any temperature that the paper tried, unless one foreign solid stayed favoured. The figures are rev-vdW-DF2's. Its new cases are too few for a pass. Of 6 processes that grew the metal, it grew it in 3, but all of those are just old cases with one more dose. In 6 that grew an oxide or a nitride, it grew no metal, but nothing else either. For 7 precursors, its temperatures of decomposition were a mean 219 K from the published ones (42% of the absolute temperature; +162 K with its sign), or 120 K (23%; +40 K) if their carbon can become graphite, against 85 K for guessing their median. Many of the published ones are only upper bounds, and one is disputed. On the old cases, which are no test of the changes, it grew the metal in 19 of the 24 that did (RPBE in 4, and rev-vdW-DF2 in 2 if every adsorbate crowds every other), and wrongly in 3 of the 11 that didn't. It was off by 78 K (16%; +58 K) in 18 lowest reported temperatures of growth, against 47 K for guessing, and by 267 K (50%; +255 K) in 8 of decomposition, or 126 K (24%; +37 K) with graphite, against 86 K. Temperatures outside 50 to 650 °C count as those ends, and without graphite 9 of the 15 precursors didn't decompose below 650 °C. Most of the processes that grew the metal burn the ligands of Ru, Rh or Ir, and none confirms the model's growth from a chloride, or of a silicide or an aluminide.", "The model also missed our pass mark on published processes for Co, Cu, Ni, Pt, W and four nitrides, with no silicide or aluminide among them. They were listed beforehand, but the model was then changed after runs on closely related cycles, and a few weren't calculated. In rev-vdW-DF2 it grew the metal in 13 of 15 that did (7 if every adsorbate crowds every other, and 4 in RPBE), though two of those were only a Cu precursor's own decomposition. The count stayed at 13 until more of nitrogen's steps were added, which made it 14, but that came after these results had been seen, so the gain is no test. It grew the metal in just 2 of 12 more that had been set aside as poorer tests. It grew a conducting nitride in 2 of 10 that did, and only from 450 °C. Of 28 that gave an oxide, another nitride or nothing, it wrongly grew the conductor in 11 (4 with that crowding), and nothing in 14. With O₂ or O₃ as the only co-reactant, all 12 processes of Co, Cu, Ni and W really gave oxides, but it gave the metal in 7. It was off by a mean 122 K (23% of the absolute temperature; +89 K with its sign) in 11 lowest reported temperatures of growth, most of all on the nitrides, against 79 K for guessing their median. In 11 temperatures of decomposition, many only bounds and none on Cu or Ni, it was off by 264 K (51%; +264 K), or 135 K (26%; +84 K) with graphite, against 66 K. Those figures count as 650 °C the 2 that didn't grow below that, and the 7 that didn't decompose (1 with graphite).", "Against the tabulated enthalpies of 26 whole reactions of 12 precursors (halides, carbonyls and RuO₄), for each molecule of precursor, the mean absolute error was 1.57 eV (47% of the mean size) in rev-vdW-DF2, 1.59 (47%) in r²SCAN+rVV10, 1.94 (57%) in optB88-vdW and 1.76 (52%) in RPBE. Every one was too far uphill in every method, so the methods' spread doesn't show this error. VASP repeated three of them in all but RPBE, and was a further 0.05 to 0.36 eV uphill (2% to 13% of the error). In rev-vdW-DF2, 93 differences between them of over 0.3 eV (5.1 on average) were 15% off, and 95% had the right sign. So rev-vdW-DF2 missed our pass mark (0.5 eV and 15%). For 3 that burn two precursors' ligands, the mean absolute error was 5.53 eV (8.9% of the mean size) in rev-vdW-DF2, 4.46 (7.1%) in r²SCAN+rVV10, 5.67 (9.1%) in optB88-vdW and 4.88 (7.8%) in RPBE. So rev-vdW-DF2 missed our pass mark (the same).", "Against 15 barriers of small molecules on Ru, Rh, Ir and NiAl, derived from measurements (three are those of functionals that match molecular beams, one of them RPBE), the mean absolute error was 0.41 eV (46% of the mean size) in rev-vdW-DF2, 0.50 (55%) in r²SCAN+rVV10, 0.35 (39%) in optB88-vdW and 0.16 (18%) in RPBE. On average rev-vdW-DF2 put the 7 from the gas 0.56 eV (77%) too low, the 5 splittings on the surface 0.29 eV (31%) too low and the 3 recombinations 0.28 eV (22%) too high. In rev-vdW-DF2, 29 differences between them of over 0.2 eV (0.87 on average) were 58% off, and 86% had the right sign. So rev-vdW-DF2 missed our pass mark (0.2 eV and 25%, with differences under 50% off and 85% right in sign). RPBE met it. Trends between faces are barely tested. No measured case had a halogen, a precursor or a large ligand, or was on Mo or a silicide.", "Against 9 binding energies of H, O and small molecules on Ru, Rh and Ir, derived from measurements, the mean absolute error was 0.33 eV (29% of the mean size) in rev-vdW-DF2, 0.49 (43%) in r²SCAN+rVV10, 0.33 (29%) in optB88-vdW and 0.29 (25%) in RPBE. In rev-vdW-DF2, all of them were too strong. RPBE's error is mostly that of NH₃ and two alkanes, which it binds too weakly or not at all. In rev-vdW-DF2, 7 differences between them of over 0.2 eV (0.61 on average) were 25% off, and 100% had the right sign. So rev-vdW-DF2 missed our pass mark (0.2 eV and 25%, with differences under 50% off and 85% right in sign). Trends between faces are barely tested. No measured case had a halogen, a precursor or a large ligand, or was on Mo or a compound."], "this_network": {"fragments": 112, "steps": {"with a saddle": 169, "with an estimated top": 2}, "layers": 18}, "how_steps_are_given": "Each functional's list is the reaction energy and the barrier (electronic, in eV), and log10 of the rate constant per second at 200, 300 and 400 °C. All are for the bare face, and count from reactants that lie apart, so crowding changes them. A rate is the constant times each reactant's coverage, and a landing's is for one site at its dose's pressure. The bonds and the prefactor are rev-vdW-DF2's, and the prefactor goes with the electronic barrier at 300 °C. The lists of fastest steps rank only scissions, chosen transfers and desorption, and not additions or most other reverse steps, which may be faster.", "cycle": {"simulation": "rev-vdW-DF2's at 400 °C", "outcome": "no growth of Ni, with solid C favoured", "route": "A closed route for one unit of film, which doesn't run at any useful rate. It's pieced together from the commonest steps in any of that simulation's cycles, with a preference for taking up a co-reactant and for ordinary by-products.", "net": {"reaction": "NiCp(NO)(g) + 1/2 (CH3)3CNH2(g) → Ni(s) + 9/4 C2H4(g) + 3/2 HCN(g) + CO(g)", "electronic energy, and free energy at 200, 300 and 400 °C with each gas at 1 bar, in eV": {"rev-vdW-DF2": [2.38, -0.5, -1.04, -1.57], "r²SCAN+rVV10": [2.48, -0.4, -0.94, -1.47], "optB88-vdW": [2.06, -0.82, -1.35, -1.89], "RPBE": [1.72, -1.16, -1.7, -2.23]}, "agreement": "The functionals agree on the sign at 300 °C, where they differ by up to 0.76 eV, or 60% of its mean size.", "by_other_methods": {"about": "Enthalpy at 298 K, partly from measurement. The gases and the solid's free atoms are in each method, in Gaussians, with rev-vdW-DF2's vibrations. The atoms condense by their elements' measured enthalpies of sublimation (CRC Handbook, 2000), and a compound forms from its elements in rev-vdW-DF2. It has no spin–orbit coupling, whose lowering of a heavy atom would put deposition further downhill. No rate or simulation uses it. Against the tabulated enthalpies of 12 reductions of gaseous halides and oxides by H₂, the mean absolute error was 0.46 eV (20% of the mean size) in ωB97M-V, 0.55 (23%) in ωB97M(2) and 0.35 (15%) in CCSD(T). So ωB97M-V missed our pass mark (0.5 eV and 15%). On the 26 reactions by which the slabs' methods were checked, the mean absolute error was 0.72 eV (21% of the mean size) in ωB97M-V, 0.85 (25%) in ωB97M(2) and 0.32 (9.4%) in CCSD(T). On the 3 that burn ligands, the mean absolute error was 1.68 eV (2.7% of the mean size) in ωB97M-V, 1.68 (2.7%) in ωB97M(2) and 0.32 (2.1%) in CCSD(T) (on the 1 that gave a value). No scored case had Rh or Ir. The double hybrid ωB97M(2) can break down on Ni and Co complexes: it gives 4.0 eV for Ni(CO)4 → Ni + 4 CO, over twice CCSD(T)'s 1.9. No scored case had Co.", "enthalpy_at_25_°C_eV": {"CCSD(T)": 1.19, "ωB97M-V": 0.02, "ωB97M(2)": 1.8}}}, "doses": [{"dose": "NiCp(NO)", "sum": "NiCp(NO)(g) + 1/2 CCHCHC* + 3 CHCC* → Ni(s) + 9/4 C2H4(g) + 7/2 CCC* + CO(g) + N*", "steps": [{"step": "NiCp(NO)(g) → NiCp(NO)*", "rev-vdW-DF2": [-2.17, 0.0, 3.8, 3.8, 3.7], "r²SCAN+rVV10": [-2.57, 0.0, 3.8, 3.8, 3.7], "optB88-vdW": [-2.23, 0.0, 3.8, 3.8, 3.7], "RPBE": [-0.56, 0.0, 3.8, 3.8, 3.6]}, {"step": "NiCp(NO)* → Ni(Cp)* + NO*", "rev-vdW-DF2": [-0.26, 0.44, 8.9, 9.7, 10.3], "r²SCAN+rVV10": [-0.06, 0.52, 8.1, 9.1, 9.7], "optB88-vdW": [-0.25, 0.44, 8.9, 9.7, 10.3], "RPBE": [-0.53, 0.38, 9.6, 10.3, 10.8], "bonds_at_the_saddle": "Ni–N 2.29 Å", "log10_prefactor": 13.6}, {"step": "Ni(Cp)* → Ni* + (Cp)*", "rev-vdW-DF2": [0.13, 0.41, 8.2, 8.8, 9.2], "r²SCAN+rVV10": [0.18, 0.49, 7.2, 8.0, 8.6], "optB88-vdW": [0.22, 0.5, 7.1, 7.9, 8.5], "RPBE": [0.79, 1.14, 0.3, 2.3, 3.7], "bonds_at_the_saddle": "Ni–C 2.63 Å", "log10_prefactor": 12.3}, {"step": "(Cp)* → CHCHCHCHCH*", "rev-vdW-DF2": [0.52, 0.9, 3.6, 5.2, 6.3], "r²SCAN+rVV10": [0.49, 0.91, 3.6, 5.1, 6.3], "optB88-vdW": [0.61, 0.97, 2.9, 4.6, 5.8], "RPBE": [0.7, 1.02, 2.4, 4.2, 5.4], "bonds_at_the_saddle": "C–C 2.04 Å", "log10_prefactor": 13.2}, {"step": "CHCHCHCHCH* → CHCHCCHCH* + H*", "rev-vdW-DF2": [-0.2, 0.35, 10.6, 11.0, 11.4], "r²SCAN+rVV10": [-0.29, 0.24, 11.8, 12.1, 12.2], "optB88-vdW": [-0.19, 0.39, 10.2, 10.7, 11.1], "RPBE": [-0.16, 0.39, 10.1, 10.7, 11.1], "bonds_at_the_saddle": "C–H 1.65 Å", "log10_prefactor": 14.1}, {"step": "CHCHCCHCH* → CHCHCCHC* + H*", "rev-vdW-DF2": [0.1, 0.72, 6.6, 7.8, 8.6], "r²SCAN+rVV10": [0.14, 0.75, 6.3, 7.5, 8.4], "optB88-vdW": [0.15, 0.77, 6.0, 7.3, 8.2], "RPBE": [0.17, 0.8, 5.7, 7.0, 7.9], "bonds_at_the_saddle": "C–H 1.79 Å", "log10_prefactor": 14.1}, {"step": "CHCHCCHC* → CCHCCHC* + H*", "rev-vdW-DF2": [0.12, 0.75, 6.4, 7.6, 8.4], "r²SCAN+rVV10": [0.19, 0.8, 5.8, 7.1, 8.0], "optB88-vdW": [0.17, 0.81, 5.8, 7.1, 8.0], "RPBE": [0.2, 0.84, 5.4, 6.8, 7.8], "bonds_at_the_saddle": "C–H 1.80 Å", "log10_prefactor": 14.2}, {"step": "CCHCCHC* → CCHC* + CHC*", "rev-vdW-DF2": [0.48, 1.47, -1.6, 1.1, 3.0], "r²SCAN+rVV10": [0.52, 1.54, -2.3, 0.5, 2.5], "optB88-vdW": [0.52, 1.48, -1.6, 1.1, 2.9], "RPBE": [0.51, 1.53, -2.2, 0.6, 2.6], "bonds_at_the_saddle": "C–C 2.15 Å", "log10_prefactor": 14.0}, {"step": "CCHCHC* → 2 CHC*", "times": "1/2", "rev-vdW-DF2": [0.29, 1.38, -0.5, 2.0, 3.8], "r²SCAN+rVV10": [0.21, 1.32, 0.2, 2.5, 4.2], "optB88-vdW": [0.34, 1.45, -1.2, 1.4, 3.3], "RPBE": [0.37, 1.49, -1.6, 1.1, 3.0], "bonds_at_the_saddle": "C–C 1.98 Å", "log10_prefactor": 14.2}, {"step": "CCHC* → CHC* + C*", "rev-vdW-DF2": [0.23, 1.26, 0.3, 2.6, 4.2], "r²SCAN+rVV10": [0.21, 1.19, 1.1, 3.3, 4.8], "optB88-vdW": [0.25, 1.28, 0.1, 2.5, 4.1], "RPBE": [0.34, 1.33, -0.3, 2.1, 3.8], "bonds_at_the_saddle": "C–C 2.03 Å", "log10_prefactor": 13.8}, {"step": "CHCC* → CCC* + H*", "times": "3", "rev-vdW-DF2": [0.37, 1.16, 2.4, 4.3, 5.7], "r²SCAN+rVV10": [0.37, 1.14, 2.6, 4.5, 5.9], "optB88-vdW": [0.42, 1.23, 1.6, 3.7, 5.2], "RPBE": [0.49, 1.29, 1.0, 3.2, 4.8], "bonds_at_the_saddle": "C–H 1.62 Å", "log10_prefactor": 14.6}, {"step": "CHC* → C2* + H*", "times": "3/4", "rev-vdW-DF2": [0.51, 1.3, 1.0, 3.1, 4.7], "r²SCAN+rVV10": [0.42, 1.28, 1.2, 3.3, 4.8], "optB88-vdW": [0.53, 1.35, 0.4, 2.6, 4.2], "RPBE": [0.57, 1.35, 0.4, 2.7, 4.3], "bonds_at_the_saddle": "C–H 1.46 Å", "log10_prefactor": 14.5}, {"step": "CHC* + H* → C2H2*", "times": "9/4", "rev-vdW-DF2": [-0.31, 0.82, 5.1, 6.6, 7.7], "r²SCAN+rVV10": [-0.29, 0.84, 4.9, 6.5, 7.6], "optB88-vdW": [-0.34, 0.83, 4.9, 6.5, 7.6], "RPBE": [-0.39, 0.85, 4.8, 6.3, 7.5], "bonds_at_the_saddle": "C–H 1.77 Å", "log10_prefactor": 13.8}, {"step": "C2H2* + H* → CH2CH*", "times": "9/4", "rev-vdW-DF2": [0.68, 0.93, 3.0, 4.7, 6.0], "r²SCAN+rVV10": [0.66, 0.91, 3.1, 4.8, 6.0], "optB88-vdW": [0.93, 3.0, 4.7, 6.0], "RPBE": [0.53, 0.88, 3.4, 5.1, 6.3], "bonds_at_the_saddle": "C–H 1.27 Å", "log10_prefactor": 12.9}, {"step": "CH2CH* + H* → C2H4*", "times": "9/4", "rev-vdW-DF2": [-0.02, 0.58, 7.2, 8.3, 9.1], "r²SCAN+rVV10": [-0.04, 0.58, 7.2, 8.4, 9.1], "optB88-vdW": [-0.08, 0.58, 7.1, 8.3, 9.1], "RPBE": [-0.13, 0.57, 7.3, 8.4, 9.2], "bonds_at_the_saddle": "C–H 1.75 Å", "log10_prefactor": 13.4}, {"step": "C2H4* → C2H4(g)", "times": "9/4", "rev-vdW-DF2": [1.1, 1.1, 5.0, 7.0, 8.3], "r²SCAN+rVV10": [1.29, 1.29, 3.0, 5.3, 6.9], "optB88-vdW": [1.01, 1.01, 5.9, 7.8, 9.0], "RPBE": [0.24, 0.24, 13.0, 13.1, 13.1], "log10_prefactor": 16.7}, {"step": "C2* → 2 C*", "times": "1/4", "rev-vdW-DF2": [0.36, 1.46, -2.3, 0.4, 2.3], "r²SCAN+rVV10": [0.66, 1.79, -5.7, -2.5, -0.2], "optB88-vdW": [0.37, 1.49, -2.6, 0.1, 2.0], "RPBE": [0.51, 1.56, -3.3, -0.4, 1.6], "bonds_at_the_saddle": "C–C 2.00 Å", "log10_prefactor": 13.3}, {"step": "C2* + C* → CCC*", "times": "1/2", "rev-vdW-DF2": [-0.28, 1.13, 1.1, 3.2, 4.7], "r²SCAN+rVV10": [-0.24, 1.31, -0.7, 1.7, 3.4], "optB88-vdW": [-0.3, 1.16, 0.8, 3.0, 4.5], "RPBE": [-0.34, 1.24, -0.1, 2.2, 3.8], "bonds_at_the_saddle": "C–C 1.69 Å", "log10_prefactor": 13.2}, {"step": "NO* → N* + O*", "rev-vdW-DF2": [-1.03, 1.33, -0.9, 1.5, 3.2], "r²SCAN+rVV10": [-1.31, 1.22, 0.2, 2.4, 4.0], "optB88-vdW": [-1.06, 1.3, -0.6, 1.7, 3.4], "RPBE": [-0.76, 1.55, -3.2, -0.5, 1.5], "bonds_at_the_saddle": "N–O 1.67 Å", "log10_prefactor": 13.1}, {"step": "C* + O* → CO*", "rev-vdW-DF2": [-1.17, 1.65, -4.0, -1.0, 1.2], "r²SCAN+rVV10": [-1.05, 1.74, -5.0, -1.8, 0.5], "optB88-vdW": [-1.19, 1.65, -4.0, -1.0, 1.2], "RPBE": [-1.51, 1.6, -3.4, -0.5, 1.6], "bonds_at_the_saddle": "C–O 1.83 Å", "log10_prefactor": 13.6}, {"step": "CO* → CO(g)", "rev-vdW-DF2": [2.01, 2.01, -4.7, -1.1, 1.4], "r²SCAN+rVV10": [2.03, 2.03, -4.9, -1.3, 1.2], "optB88-vdW": [1.93, 1.93, -3.9, -0.4, 2.0], "RPBE": [1.48, 1.48, 1.0, 3.6, 5.4], "log10_prefactor": 16.5}, {"step": "Ni* → Ni(s)", "reaction_energy_eV": {"rev-vdW-DF2": -1.17, "r²SCAN+rVV10": -1.26, "optB88-vdW": -1.11, "RPBE": -1.05}}]}, {"dose": "(CH3)3CNH2", "sum": "1/2 (CH3)3CNH2(g) + 7/2 CCC* + N* → 1/2 CCHCHC* + 3/2 HCN(g) + 3 CHCC*", "steps": [{"step": "(CH3)3CNH2(g) → (CH3)3CNH2*", "times": "1/2", "rev-vdW-DF2": [-1.24, 0.0, 5.0, 4.9, 4.9], "r²SCAN+rVV10": [-1.36, 0.0, 5.0, 4.9, 4.9], "optB88-vdW": [-1.33, 0.0, 5.0, 4.9, 4.9], "RPBE": [-0.2, 0.0, 2.1, 2.0, 1.9]}, {"step": "(CH3)3CNH2* → CH3C(CH2)(CH3)NH2* + H*", "times": "1/2", "rev-vdW-DF2": [0.15, 0.78, 5.6, 6.7, 7.6], "r²SCAN+rVV10": [0.03, 0.8, 5.4, 6.6, 7.5], "optB88-vdW": [0.28, 0.89, 4.5, 5.8, 6.8], "RPBE": [0.58, 1.09, 2.3, 4.0, 5.3], "bonds_at_the_saddle": "C–H 1.57 Å", "log10_prefactor": 13.6}, {"step": "CH3C(CH2)(CH3)NH2* → CH3C(CH)(CH3)NH2* + H*", "times": "1/2", "rev-vdW-DF2": [-0.29, 0.4, 10.1, 10.6, 11.0], "r²SCAN+rVV10": [-0.21, 0.48, 9.1, 9.9, 10.4], "optB88-vdW": [-0.21, 0.47, 9.3, 10.0, 10.5], "RPBE": [-0.15, 0.5, 9.0, 9.8, 10.3], "bonds_at_the_saddle": "C–H 1.59 Å", "log10_prefactor": 14.1}, {"step": "CH3C(CH)(CH3)NH2* → CH3C(C)(CH3)NH2* + H*", "times": "1/2", "rev-vdW-DF2": [-0.27, 0.38, 10.1, 10.6, 11.0], "r²SCAN+rVV10": [-0.18, 0.47, 9.1, 9.8, 10.3], "optB88-vdW": [-0.25, 0.4, 9.8, 10.4, 10.8], "RPBE": [-0.22, 0.43, 9.5, 10.1, 10.6], "bonds_at_the_saddle": "C–H 1.72 Å", "log10_prefactor": 13.9}, {"step": "CH3C(C)(CH3)NH2* → CH3C(C)CH3* + NH2*", "times": "1/2", "rev-vdW-DF2": [-0.17, 1.05, 3.0, 4.9, 6.2], "r²SCAN+rVV10": [-0.26, 1.13, 2.3, 4.2, 5.6], "optB88-vdW": [-0.18, 1.06, 2.9, 4.8, 6.1], "RPBE": [-0.16, 1.15, 2.0, 4.0, 5.4], "bonds_at_the_saddle": "C–N 2.04 Å", "log10_prefactor": 14.1}, {"step": "CH3C(C)CH3* → CH3C(C)CH2* + H*", "times": "1/2", "rev-vdW-DF2": [0.1, 0.8, 5.5, 6.7, 7.6], "r²SCAN+rVV10": [0.03, 0.86, 4.8, 6.1, 7.1], "optB88-vdW": [0.25, 0.91, 4.3, 5.7, 6.7], "RPBE": [0.45, 1.05, 2.8, 4.5, 5.7], "bonds_at_the_saddle": "C–H 1.54 Å", "log10_prefactor": 13.7}, {"step": "CH3C(C)CH2* → CH3C(C)CH* + H*", "times": "1/2", "rev-vdW-DF2": [-0.08, 0.51, 9.0, 9.7, 10.3], "r²SCAN+rVV10": [0.01, 0.57, 8.3, 9.2, 9.8], "optB88-vdW": [-0.05, 0.56, 8.4, 9.3, 9.9], "RPBE": [-0.03, 0.56, 8.4, 9.3, 9.9], "bonds_at_the_saddle": "C–H 1.70 Å", "log10_prefactor": 14.2}, {"step": "CH3C(C)CH* → CH3C(C)C* + H*", "times": "1/2", "rev-vdW-DF2": [0.1, 0.75, 6.3, 7.5, 8.4], "r²SCAN+rVV10": [0.1, 0.79, 5.8, 7.1, 8.1], "optB88-vdW": [0.15, 0.8, 5.7, 7.0, 8.0], "RPBE": [0.17, 0.84, 5.3, 6.7, 7.7], "bonds_at_the_saddle": "C–H 1.79 Å", "log10_prefactor": 14.1}, {"step": "CH3C(C)C* → CH2C(C)C* + H*", "times": "1/2", "rev-vdW-DF2": [0.69, 1.32, 0.1, 2.3, 3.9], "r²SCAN+rVV10": [0.79, 1.41, -0.8, 1.5, 3.2], "optB88-vdW": [0.71, 1.41, -0.8, 1.5, 3.2], "RPBE": [0.7, 1.55, -2.4, 0.3, 2.1], "bonds_at_the_saddle": "C–H 1.55 Å", "log10_prefactor": 13.9}, {"step": "CH2C(C)C* → CHC(C)C* + H*", "times": "1/2", "rev-vdW-DF2": [0.4, 0.95, 4.1, 5.6, 6.7], "r²SCAN+rVV10": [0.41, 0.97, 3.9, 5.4, 6.5], "optB88-vdW": [0.53, 1.09, 2.6, 4.3, 5.6], "RPBE": [0.8, 1.36, -0.3, 2.0, 3.6], "bonds_at_the_saddle": "C–H 1.80 Å", "log10_prefactor": 13.9}, {"step": "CHC(C)C* → CCC* + CH*", "times": "1/2", "rev-vdW-DF2": [-0.46, 0.53, 8.1, 9.0, 9.7], "r²SCAN+rVV10": [-0.54, 0.35, 10.0, 10.6, 11.1], "optB88-vdW": [-0.49, 0.57, 7.6, 8.7, 9.4], "RPBE": [-0.44, 7.4, 8.5, 9.3], "bonds_at_the_saddle": "C–C 1.94 Å", "log10_prefactor": 13.7}, {"step": "NH2* → NH* + H*", "times": "1/2", "rev-vdW-DF2": [-0.38, 0.74, 7.2, 8.2, 9.0], "r²SCAN+rVV10": [-0.31, 0.8, 6.5, 7.7, 8.5], "optB88-vdW": [-0.32, 0.82, 6.3, 7.5, 8.3], "RPBE": [-0.23, 0.87, 5.7, 7.0, 8.0], "bonds_at_the_saddle": "N–H 1.36 Å", "log10_prefactor": 14.7}, {"step": "NH* → H* + N*", "times": "1/2", "rev-vdW-DF2": [0.29, 1.37, 0.8, 3.1, 4.7], "r²SCAN+rVV10": [0.36, 1.47, -0.3, 2.2, 3.9], "optB88-vdW": [0.32, 1.43, 0.2, 2.6, 4.3], "RPBE": [0.35, 1.4, 0.5, 2.8, 4.4], "bonds_at_the_saddle": "N–H 1.39 Å", "log10_prefactor": 15.1}, {"step": "CCC* + H* → CHCC*", "times": "4", "rev-vdW-DF2": [-0.37, 0.79, 5.3, 6.8, 7.8], "r²SCAN+rVV10": [-0.37, 0.77, 5.5, 6.9, 7.9], "optB88-vdW": [-0.42, 0.82, 5.0, 6.6, 7.6], "RPBE": [-0.49, 0.8, 5.2, 6.7, 7.7], "bonds_at_the_saddle": "C–H 1.62 Å", "log10_prefactor": 13.7}, {"step": "CHCC* → C2* + CH*", "rev-vdW-DF2": [0.22, 1.14, 1.2, 3.3, 4.7], "r²SCAN+rVV10": [0.19, 1.2, 0.6, 2.8, 4.3], "optB88-vdW": [0.23, 1.19, 0.7, 2.9, 4.4], "RPBE": [0.25, 1.21, 0.4, 2.6, 4.2], "bonds_at_the_saddle": "C–C 1.94 Å", "log10_prefactor": 13.3}, {"step": "C2* + H* → CHC*", "rev-vdW-DF2": [-0.51, 0.79, 5.5, 6.9, 7.9], "r²SCAN+rVV10": [-0.42, 0.86, 4.7, 6.3, 7.4], "optB88-vdW": [-0.53, 0.82, 5.1, 6.6, 7.6], "RPBE": [-0.57, 0.78, 5.6, 7.0, 7.9], "bonds_at_the_saddle": "C–H 1.46 Å", "log10_prefactor": 13.8}, {"step": "2 CHC* → CCHCHC*", "times": "1/2", "rev-vdW-DF2": [-0.29, 1.1, 1.1, 3.2, 4.6], "r²SCAN+rVV10": [-0.21, 1.11, 1.0, 3.1, 4.5], "optB88-vdW": [-0.34, 1.11, 1.0, 3.1, 4.6], "RPBE": [-0.37, 1.12, 0.9, 3.0, 4.5], "bonds_at_the_saddle": "C–C 1.98 Å", "log10_prefactor": 12.8}, {"step": "CH* + N* → HCN*", "times": "3/2", "rev-vdW-DF2": [-0.06, 1.17, 0.8, 3.0, 4.5], "r²SCAN+rVV10": [-0.3, 1.12, 1.3, 3.4, 4.9], "optB88-vdW": [-0.04, 1.19, 0.6, 2.8, 4.4], "RPBE": [-0.07, 1.19, 0.6, 2.9, 4.4], "bonds_at_the_saddle": "C–N 1.84 Å", "log10_prefactor": 13.3}, {"step": "HCN* → HCN(g)", "times": "3/2", "rev-vdW-DF2": [1.7, 1.7, -0.9, 2.2, 4.3], "r²SCAN+rVV10": [1.92, 1.92, -3.2, 0.3, 2.7], "optB88-vdW": [1.55, 1.55, 0.7, 3.5, 5.4], "RPBE": [0.83, 0.83, 8.3, 9.8, 10.8], "log10_prefactor": 17.1}]}]}, "competing_reactions": {"fastest_steps_of_each_reactant_and_ligand": {"NiCp(NO)*": [{"step": "NiCp(NO)* → Ni(Cp)* + NO*", "values": "as above"}, {"step": "NiCp(NO)* → Ni(NO)* + (Cp)*", "note": "Its top isn't a converged saddle, but is held where a learned potential's was.", "rev-vdW-DF2": [-0.12, 6.8, 7.7, 8.4], "r²SCAN+rVV10": [-0.04, 0.76, 5.0, 6.3, 7.1], "optB88-vdW": [-0.01, 0.73, 5.3, 6.5, 7.3], "RPBE": [0.45, 1.37, -1.5, 0.9, 2.6], "log10_prefactor": 12.9}, {"step": "NiCp(NO)* → Ni(cyclo[CCHCHCHCH])(NO)* + H*", "rev-vdW-DF2": [-0.58, 0.76, 6.3, 7.5, 8.3], "r²SCAN+rVV10": [-0.47, 0.86, 5.3, 6.6, 7.6], "optB88-vdW": [-0.4, 0.89, 5.0, 6.4, 7.4], "RPBE": [0.21, 1.11, 2.7, 4.4, 5.7], "bonds_at_the_saddle": "C–H 1.61 Å", "log10_prefactor": 14.2}, {"step": "NiCp(NO)* → NiCp(NO)(g)", "rev-vdW-DF2": [2.17, 2.17, -5.4, -1.5, 1.2], "r²SCAN+rVV10": [2.57, 2.57, -9.6, -5.0, -1.7], "optB88-vdW": [2.23, 2.23, -6.1, -2.0, 0.8], "RPBE": [0.56, 0.56, 11.8, 12.7, 13.1], "log10_prefactor": 17.6}], "(CH3)3CNH2*": [{"step": "(CH3)3CNH2* → (CH3)3CNH2(g)", "rev-vdW-DF2": [1.24, 1.24, 4.8, 7.0, 8.4], "r²SCAN+rVV10": [1.36, 1.36, 3.5, 5.9, 7.5], "optB88-vdW": [1.33, 1.33, 3.9, 6.2, 7.8], "RPBE": [0.2, 0.2, 13.0, 13.1, 13.1], "log10_prefactor": 17.8}, {"step": "(CH3)3CNH2* → CH3C(CH2)(CH3)NH2* + H*", "values": "as above"}], "(Cp)*": [{"step": "(Cp)* → CHCHCHCHCH*", "values": "as above"}, {"step": "(Cp)* → cyclo[CCHCHCHCH]* + H*", "rev-vdW-DF2": [0.67, 1.19, 2.2, 4.2, 5.6], "r²SCAN+rVV10": [0.68, 1.25, 1.6, 3.7, 5.1], "optB88-vdW": [0.72, 1.24, 1.6, 3.7, 5.2], "RPBE": [0.74, 1.28, 1.2, 3.4, 4.9], "bonds_at_the_saddle": "C–H 1.89 Å", "log10_prefactor": 14.7}], "NO*": [{"step": "NO* → N* + O*", "values": "as above"}, {"step": "NO* → NO(g)", "rev-vdW-DF2": [2.66, 2.66, -10.9, -6.1, -2.8], "r²SCAN+rVV10": [2.56, 2.56, -9.8, -5.2, -2.0], "optB88-vdW": [2.6, 2.6, -10.2, -5.5, -2.3], "RPBE": [1.96, 1.96, -3.5, 0.0, 2.5], "log10_prefactor": 17.3}]}, "the_precursor_alone": {"about": "One dose and purge of the precursor on the clean face at 400 °C, in rev-vdW-DF2's simulation.", "gases_given_off_less_taken_up_per_nm2": {"H2(g)": 4.8, "NiCp(NO)(g)": -3.5, "NO(g)": 3.5, "C2H2(g)": 0.11, "CO(g)": 0.035, "N2(g)": 0.014, "CpH(g)": 0.0079}, "left_on_each_nm2": {"CCHCHC*": 1.8, "CCHCCHC*": 0.94, "CCHC*": 0.83, "CHCCHC*": 0.72}, "one_of_its_routes": "NiCp(NO)(g) → Ni(s) + CCHCCHC* + 3/2 H2(g) + NO(g)", "steps": [{"step": "NiCp(NO)(g) → NiCp(NO)*", "values": "as above"}, {"step": "NiCp(NO)* → Ni(Cp)* + NO*", "values": "as above"}, {"step": "Ni(Cp)* → Ni* + (Cp)*", "values": "as above"}, {"step": "(Cp)* → CHCHCHCHCH*", "values": "as above"}, {"step": "CHCHCHCHCH* → CHCHCCHCH* + H*", "values": "as above"}, {"step": "CHCHCCHCH* → CHCHCCHC* + H*", "values": "as above"}, {"step": "CHCHCCHC* → CCHCCHC* + H*", "values": "as above"}, {"step": "NO* → NO(g)", "values": "as above"}, {"step": "2 H* → H2*, with no saddle by assumption", "times": "3/2", "note": "Many starts of H2* fell apart as they relaxed on the learned potential PET-MAD, so the simulation lets it split and rejoin with no saddle, beside any path that has one. DFT didn't test that.", "reaction_energy_eV": {"rev-vdW-DF2": 0.82, "r²SCAN+rVV10": 0.85, "optB88-vdW": 0.79, "RPBE": 0.76}}, {"step": "H2* → H2(g)", "times": "3/2", "rev-vdW-DF2": [0.26, 0.26, 11.8, 12.2, 12.4], "r²SCAN+rVV10": [0.35, 0.35, 10.9, 11.4, 11.7], "optB88-vdW": [0.2, 0.2, 12.5, 12.7, 12.9], "RPBE": [0.0, 0.0, 13.0, 13.1, 13.1], "log10_prefactor": 14.4}, {"step": "Ni* → Ni(s)", "values": "as above"}]}, "by_thermodynamics": {"about": "Each reactant's most favourable overall reaction by itself or with the film, whatever its rate, among the calculated solids and this network's gases, by rev-vdW-DF2's free energy at 300 °C.", "NiCp(NO)": {"reaction": "NiCp(NO)(g) → Ni(s) + 13/4 C(s) + 1/2 CO2(g) + 1/2 N2(g) + 5/4 CH4(g)", "electronic energy, and free energy at 200, 300 and 400 °C with each gas at 1 bar, in eV": {"rev-vdW-DF2": [-4.15, -4.89, -5.03, -5.16], "r²SCAN+rVV10": [-4.46, -5.2, -5.34, -5.47], "optB88-vdW": [-4.29, -5.02, -5.16, -5.29], "RPBE": [-3.62, -4.35, -4.49, -4.63]}, "agreement": "The functionals agree on the sign at 300 °C, where they differ by up to 0.85 eV, or 17% of its mean size."}, "(CH3)3CNH2": {"reaction": "(CH3)3CNH2(g) → 5/4 C(s) + 1/2 N2(g) + 11/4 CH4(g)", "electronic energy, and free energy at 200, 300 and 400 °C with each gas at 1 bar, in eV": {"rev-vdW-DF2": [-0.53, -2.19, -2.48, -2.77], "r²SCAN+rVV10": [-0.49, -2.15, -2.44, -2.73], "optB88-vdW": [-0.62, -2.29, -2.58, -2.87], "RPBE": [-0.92, -2.58, -2.88, -3.17]}, "agreement": "The functionals agree on the sign at 300 °C, where they differ by up to 0.44 eV, or 17% of its mean size."}}, "decomposition_in_the_gas": {"method": "Single points in Gaussian bases in our DFT code, on PBE0-D3(BJ) structures, for the single steps that a search with the learned potential OrbMol-v2 found likeliest. Saddles have transition-state theory's rates, and bonds that break without one a ceiling, from rejoining at every collision. The rates are for 10 Pa of the vapour in 100 Pa of N2, and are forward ones alone, so less is lost where the products rejoin. Surfaces, chains and routes of several steps aren't counted, and can be far faster. Against 5 measured rates of silanes' and aluminium alkyls' eliminations at high pressure, the rates were off by a mean factor of 18.1 in ωB97M-V, 19.8 in PBE0-D3(BJ) and 86.0 in r²SCAN-D4. As free-energy barriers, in ωB97M-V, 8 differences between them of over 0.2 eV (0.68 on average) were 29% off, and 100% had the right sign. So ωB97M-V missed our pass mark (tenfold, with differences under 50% off and 85% right in sign). No transition metal's rate was checked, nor the slowing at low pressure. These rates aren't in the simulation.", "NiCp(NO)": {"fastest_at_400_°C": "NiCp(NO) → NiCp + NO", "doubts": ["Some of these results are doubtful; see the notes after them."], "log10 of a ceiling on the calculated channels' forward rate per second at 200, 300 and 400 °C": {"ωB97M-V": [-5.5, -1.3, 1.3], "PBE0-D3(BJ)": [-10.2, -5.0, -1.4], "r²SCAN-D4": [-22.2, -14.8, -9.7], "ωB97M(2)": [-17.9, -11.3, -6.7], "CCSD(T)": [-17.3, -10.8, -6.3]}, "notes_on_the_results": {"doubts": ["ωB97M-V's energy of NiCp(NO) → NiCp + NO is 108 kJ/mol below CCSD(T)'s 351 (both electronic), so the main value is unsure."]}}, "(CH3)3CNH2": {"fastest_at_400_°C": "(CH3)3CNH2 → CH3C(CH3)NH2 + CH3", "log10 of a ceiling on the calculated channels' forward rate per second at 200, 300 and 400 °C": {"ωB97M-V": [-17.9, -11.6, -7.0], "PBE0-D3(BJ)": [-16.1, -9.9, -5.6], "r²SCAN-D4": [-13.8, -7.9, -3.9], "ωB97M(2)": [-18.6, -12.3, -7.6], "CCSD(T)": [-18.3, -11.8, -7.1]}}}}, "simulated_growth": {"about": "Simulated every 25 °C. Growth is the metal's atoms a nm² in the last cycle, and counts from 0.15. It's unlimited, as in chemical vapour deposition, if it's over 30 or if a dose of the precursor by itself still deposits over a quarter as much after 200 to 1,900 s of it, on the shared steps, which lack any traps or routes that this cycle's add. That deposit may then still be changing, by tenfold or more. What one reactant deposits otherwise is named at about that share, and etching is a net loss of the metal. Such rates assume an endless supply of gas. Self-limited growth needn't be saturated, since the cycle may clear the residues that stop a reactant by itself. A window is where growth is self-limited, the metal's share of the deposit is within 9 at.% of the film's, the precursor doesn't go on depositing with its residues, and no foreign solid is named. One is named only if it's favoured at the end of every dose (in unlimited growth, of the precursor's), among the elements and the incomplete set of compounds, nearly all binary, that were calculated. The face also has to hold over one atom a nm² of each of its foreign elements, even if only in whole ligands, so a solid may be favoured within a window too. Of several, the one that gains most for each of its atoms is named, though another may be more stable. All four functionals put every checked deposition from a halide, a carbonyl or RuO4 too far uphill, by about half of its enthalpy's mean size, so a lack of growth, or etching, may be false even where they agree.", "doubt": "With no Hubbard U, rev-vdW-DF2 forms NiO from its elements with a static energy of -1.50 eV, 40% less in size than r²SCAN+rVV10's -2.51, so it may miss an oxide. The precursor's carbon has no sink in the model's main runs, so any that stays shuts the face, and limits the growth by assumption. A lack of deposition by the precursor alone, or a window's upper end, is therefore no sign that it's stable. In the other limit, if its carbon can also become graphite with no barrier, which may be too easy, the precursor alone first goes on depositing at 300 °C in rev-vdW-DF2. Only bare C atoms and chains become graphite, so any other fragments can jam the face, and delay that by over 100 K.", "rev-vdW-DF2": {"outcomes": {"50 to 500 °C": "no growth of Ni, with solid C favoured", "525 to 650 °C": "no growth of Ni, with solid C favoured; the precursor by itself deposits more if its residues can form Ni3C (which is unstable to its elements at 300 °C, and so stands for an impure film)"}, "°C": [100, 150, 200, 250, 300, 350, 400], "Ni in a cycle": [0, 0, 0, 0.0066, 0, 0, 0], "Ni from the precursor alone, with no sink for its carbon": [0, 0, 0, 0, 0, 0, 0.005], "Ni from the precursor alone, if its residues can form solids, and its carbon graphite, with no barrier": [0, 0, 0, 0.007, 2.0, 4.2, 8.6], "C left in broken ligands by its first dose": [7.3, 8.4, 10, 12, 14, 17, 17], "at_400_°C_where_the_cycles_give_no_growth": {"left_on_each_nm2": {"CCC*": 5.4}, "most_limiting_step": "The face is still slowly filling with C, of which the doses remove less than they bring."}}, "r²SCAN+rVV10": {"outcomes": {"50 to 475 °C": "no growth of Ni, with solid C favoured", "500 to 650 °C": "no growth of Ni, with solid C favoured; the precursor by itself deposits more if its residues can form Ni3C (which is unstable to its elements at 300 °C, and so stands for an impure film)"}, "°C": [100, 150, 200, 250, 300, 350, 400], "Ni in a cycle": [0, 0, 0, 0, 0, 0, 0], "Ni from the precursor alone, with no sink for its carbon": [0, 0, 0.0073, 0, 0, 0, 0.0079], "Ni from the precursor alone, if its residues can form solids, and its carbon graphite, with no barrier": [0, 0, 0.0084, 0, 4.9, 4.8, 15], "C left in broken ligands by its first dose": [7.8, 7.5, 8.3, 11, 18, 18, 18], "at_400_°C_where_the_cycles_give_no_growth": {"left_on_each_nm2": {"CCC*": 5.4}, "most_limiting_step": "None was found within a few cycles, but making CHC* + H* → C2H2* ten times faster both ways helps later. Over the last 20 of 200 more cycles the mean growth is 9.9e-06 with that haste, and 5e-06 without. No other step was followed so long."}}, "optB88-vdW": {"outcomes": {"50 to 500 °C": "no growth of Ni, with solid C favoured", "525 to 650 °C": "no growth of Ni, with solid C favoured; the precursor by itself deposits more if its residues can form Ni3C (which is unstable to its elements at 300 °C, and so stands for an impure film)"}, "°C": [100, 150, 200, 250, 300, 350, 400], "Ni in a cycle": [0, 0, 0, 0.0059, 0, 0, 0], "Ni from the precursor alone, with no sink for its carbon": [0, 0, 0, 0, 0, 0, 0], "Ni from the precursor alone, if its residues can form solids, and its carbon graphite, with no barrier": [0, 0, 0, 0, 0.023, 4.1, 7.9], "C left in broken ligands by its first dose": [7.5, 9.2, 11, 12, 16, 18, 18], "at_400_°C_where_the_cycles_give_no_growth": {"left_on_each_nm2": {"CCC*": 5.4}}}, "RPBE": {"outcomes": {"50 to 375 °C": "no growth of Ni, with solid C favoured", "400 to 650 °C": "no growth of Ni, with solid C favoured; the precursor by itself deposits more if its residues can form Ni3C (which is unstable to its elements at 300 °C, and so stands for an impure film)"}, "°C": [100, 150, 200, 250, 300, 350, 400], "Ni in a cycle": [0, 0, 0, 0, 0, 0, 0], "Ni from the precursor alone, with no sink for its carbon": [0.0054, 0, 0, 0, 0, 0.018, 0.01], "the same if its residues can form solids": [0.0054, 0, 0, 0.013, 0, 0.028, 0.25], "Ni from the precursor alone, if its residues can form solids, and its carbon graphite, with no barrier": [0.0054, 0, 0.021, 0.036, 0.24, 1.7, 7.5], "still_changing_in_the_last_cycle": "225 °C", "C left in broken ligands by its first dose": [0.032, 0.86, 4.3, 4.9, 6.8, 9.4, 8.8], "at_400_°C_where_the_cycles_give_no_growth": {"left_on_each_nm2": {"CCC*": 5.3}, "most_limiting_step": "The face is still slowly filling with C, of which the doses remove less than they bring."}}, "rev-vdW-DF2, if every adsorbate crowds every other": {"50 to 525 °C": "no growth of Ni, with solid C favoured", "550 to 650 °C": "no growth of Ni, with solid C favoured; the precursor by itself deposits more if its residues can form Ni3C (which is unstable to its elements at 300 °C, and so stands for an impure film)"}}, "one_simulated_cycle": {"about": "Cycle 100 of rev-vdW-DF2's simulation at 400 °C, on each nm². Only the largest amounts are given.", "doses": [{"dose": "NiCp(NO)", "gases_given_off_less_taken_up": {}, "left_after_its_purge": {"CCC*": 5.4}}, {"dose": "(CH3)3CNH2", "gases_given_off_less_taken_up": {}, "left_after_its_purge": {"CCC*": 5.4}}]}, "simulated_window_up_to_400_°C": {"rev-vdW-DF2": "none", "r²SCAN+rVV10": "none", "optB88-vdW": "none", "RPBE": "none", "agreement": "No functional has one.", "rev-vdW-DF2, if every adsorbate crowds every other": "none"}}